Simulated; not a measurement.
{"reaction": "TeHCl → TeH + Cl", "what": "Loss of Cl from chlorohydridotellurium as a radical, in the gas", "about": "Each species is calculated as one uncharged molecule in vacuum, in its lowest form found, whatever its form in a real solid, liquid or vapour. Molecules are chosen to fill series, and some have never been made.", "series": ["Loss of Cl from MHCl as a radical, in the gas", "Loss of X from TeHX as a radical, in the gas", "Loss of Cl from TeClZ as a radical, in the gas"], "method": {"program": "The DFT code, in Gaussian basis sets, with all electrons and scalar relativity (X2C).", "structures": "Shapes, conformers and spins were searched with the learned potential OrbMol-v2. The lowest few of each spin were then relaxed in PBE0-D3(BJ), which also gave the harmonic vibrations. That used x2c-TZVPPall on C and H, and the energies' basis on other atoms.", "energies": "Single points on those structures, each with a search for lower electronic states, in x2c-TZVPPall (quadruple zeta from K on) with added diffuse functions, and with no counterpoise correction. Open shells are unrestricted, and so is a singlet where that lowers it. Each species has the spin that is lowest in ωB97M-V, which is the main method. ωB97M(2) is a double hybrid.", "CCSD(T)": "On restricted Hartree–Fock orbitals, in x2c-TZVPPall, plus MP2's change on going to x2c-QZVPPall with added diffuse functions. Hf to Hg instead have cc-pwCVTZ-PP and cc-pwCVQZ-PP, with core potentials. The valence is correlated, with any shells just under it, and the rest is frozen. It isn't extrapolated to a complete basis.", "thermal_terms": "An ideal gas at 1 bar, of rigid rotors with PBE0-D3(BJ)'s unscaled harmonic vibrations. The entropy of modes under about 100 cm⁻¹ is damped by Grimme's formula. Only one conformer counts, so entropies and free energies of floppy molecules are rough. All the methods share these terms, and the spin–orbit shift.", "charges_and_bond_orders": "Intrinsic charges and spin populations come from the DFT code's own form of intrinsic atomic orbitals, and bond orders are Wiberg–Mayer indices in similar orbitals.", "spin_orbit_coupling": "Its shift is that of self-consistent two-component PBE0, in a triple-zeta basis with spin–orbit core potentials on heavy atoms. A light degenerate radical has its first-order lowering instead, and a free F, Cl or Br atom has its hydride's shift plus that lowering (an atom's from the DFT code's built-in PBE atom)."}, "check_against_measurements": "On 36 measured main-group bond enthalpies (nearly all to H, halogens or alkyls, and none of them to Ga or In), ωB97M-V is off by a mean of 10 kJ/mol (3.1%), and passes the marks that were set beforehand. Its changes between like molecules are 18% off, and 40 of the 40 clear ones have the right sign. The other methods' mean errors are PBE0-D3(BJ) 4.7% on 39, r²SCAN-D4 5.4% on 39, ωB97M(2) 3.3%, CCSD(T) 3.3% on 38. Cases that the two ωB97M functionals were probably fitted to don't count for those.", "check_of_the_search": "Of 139 random reactions that were searched again, with 2.5 times the effort and other random starts, 0 of 263 species and 2 of 32 saddles came out over 4 kJ/mol lower. The largest fall in a barrier was 41 kJ/mol (13%). The reaction enthalpies moved by a mean of 0.1 kJ/mol (0.04%). That leaves out 1 whose repeat hadn't ended.", "doubts": ["TeH has a degenerate ground state, whose spin–orbit lowering (about 22 kJ/mol to first order) is treated only roughly, and may be missed in part or wholly. Every method shares that error."], "products_less_reactants": {"enthalpy_at_298_K_kJ_per_mol": {"ωB97M-V": 244.0, "PBE0-D3(BJ)": 249.0, "r²SCAN-D4": 246.2, "ωB97M(2)": 244.0, "CCSD(T)": 237.1}, "agreement": "The 5 values agree on its sign. They span 12 kJ/mol, or 5% of ωB97M-V's.", "its_parts_kJ_per_mol": {"ωB97M-V electronic energy": 272.7, "spin–orbit shift": -26.3, "PBE0-D3(BJ) zero-point energy": -6.2, "heating to 298 K": 3.8}, "PBE0-D3(BJ)_entropy_at_298_K_J_per_mol_K": 105, "ωB97M-V_Gibbs_energy_at_1_bar_kJ_per_mol": {"298 K": 213, "500 K": 191, "700 K": 169}, "D3(BJ)_dispersion's_part_of_PBE0's_value_kJ_per_mol": 4.1}, "the_broken_bond_in_PBE0-D3(BJ)": {"ligand": "Cl", "distances_Å": {"Te–Cl": 2.332}, "bond_order": 0.9, "relaxed_force_constant_N_per_m": 238, "ligand's_intrinsic_charge_e": -0.32, "ligand's_Bader_charge_e": -0.46, "electronic_energy_to_part_the_unrelaxed_fragments_kJ_per_mol": 277, "their_relaxation_afterwards_kJ_per_mol": {"the rest": 0, "the ligand": 0}}, "ceilings_on_the_rate": {"method": "A rough ceiling, as no path was searched: the equilibrium constant, times the rate at which the two products would rejoin if every collision of hard spheres 5 Å across did so, and at most kT/h. A barrier to rejoining, a change of spin or the need to line up makes the real rate lower, perhaps by powers of ten. It's the forward rate alone, in the high-pressure limit, so a small molecule at a reactor's pressure can be far slower, and a surface far faster. The rates aren't checked against measurements, and an error of 10 kJ/mol changes one 8-fold at 300 °C. The methods share their entropies, whose error can be tenfold too, and isn't in the spread.", "200 °C": {"log10_of_the_rate_per_s": {"ωB97M-V": -11.6, "PBE0-D3(BJ)": -12.1, "r²SCAN-D4": -11.8, "ωB97M(2)": -11.6, "CCSD(T)": -10.8}, "spread_across_methods_in_powers_of_ten": 1.3, "in_ωB97M-V": {"set_by": "the products' parting", "ΔH_kJ_per_mol": 245, "log10_of_the_prefactor_of_exp(−ΔH/RT)_per_s": 15.5}}, "300 °C": {"log10_of_the_rate_per_s": {"ωB97M-V": -6.9, "PBE0-D3(BJ)": -7.3, "r²SCAN-D4": -7.1, "ωB97M(2)": -6.9, "CCSD(T)": -6.2}, "spread_across_methods_in_powers_of_ten": 1.1, "in_ωB97M-V": {"set_by": "the products' parting", "ΔH_kJ_per_mol": 246, "log10_of_the_prefactor_of_exp(−ΔH/RT)_per_s": 15.5}}, "400 °C": {"log10_of_the_rate_per_s": {"ωB97M-V": -3.6, "PBE0-D3(BJ)": -4.0, "r²SCAN-D4": -3.7, "ωB97M(2)": -3.6, "CCSD(T)": -3.0}, "spread_across_methods_in_powers_of_ten": 0.9, "in_ωB97M-V": {"set_by": "the products' parting", "ΔH_kJ_per_mol": 246, "log10_of_the_prefactor_of_exp(−ΔH/RT)_per_s": 15.5}}}, "species": [{"species": "TeHCl", "name": "chlorohydridotellurium", "formula": "HClTe", "spin": "singlet", "starts_relaxed": {"by the learned potential": 8, "by DFT, until clearly higher": 3}, "in_PBE0-D3(BJ)": {"bonds_to_the_centre": [{"ligand": "H", "count": 1, "distances_Å": {"Te–H": 1.661}, "bond_order": 0.98, "relaxed_force_constant_N_per_m": 269, "ligand's_intrinsic_charge_e": -0.01}, {"ligand": "Cl", "count": 1, "distances_Å": {"Te–Cl": 2.332}, "bond_order": 0.9, "relaxed_force_constant_N_per_m": 238, "ligand's_intrinsic_charge_e": -0.32}], "angles_degrees": {"Cl–Te–H": [94]}, "centre's_charge_e": {"intrinsic": 0.32, "Bader": 0.67}, "dipole_moment_D": 1.75, "highest_filled_level_eV": -6.65, "orbital_gap_eV": 4.06, "zero_point_energy_kJ_per_mol": 19.1, "entropy_at_298_K_J_per_mol_K": 273, "strongest_harmonic_infrared_bands_[cm⁻¹,km/mol]": [[382, 24], [663, 5], [2141, 32]], "atoms_Å": "Te 0.000 0.000 0.000; H 0.041 -1.548 0.601; Cl 2.307 0.294 0.176"}}, {"species": "TeH", "name": "tellurium monohydride", "formula": "HTe", "spin": "doublet", "⟨S²⟩_in_ωB97M-V": 0.753, "starts_relaxed": {"by the learned potential": 8, "by DFT, until clearly higher": 1}, "in_PBE0-D3(BJ)": {"bonds_to_the_centre": [{"ligand": "H", "count": 1, "distances_Å": {"Te–H": 1.659}, "bond_order": 1.0, "relaxed_force_constant_N_per_m": 273, "ligand's_intrinsic_charge_e": 0.0}], "centre's_charge_e": {"intrinsic": 0.0, "Bader": 0.21}, "centre's_intrinsic_spin_population": 1.03, "dipole_moment_D": 0.15, "highest_filled_level_eV": -6.45, "orbital_gap_eV": 2.22, "zero_point_energy_kJ_per_mol": 12.9, "entropy_at_298_K_J_per_mol_K": 213, "strongest_harmonic_infrared_bands_[cm⁻¹,km/mol]": [[2153, 36]], "atoms_Å": "Te 0.000 0.000 0.000; H -0.089 0.366 1.616"}}, {"species": "Cl", "name": "chlorine atom", "formula": "Cl", "smiles": "[Cl]", "spin": "doublet", "⟨S²⟩_in_ωB97M-V": 0.752}], "run_times": ["search over shapes, conformers and spins, with the learned potential OrbMol-v2, 2 runs (2 to 3 atoms): 10 to 11 s each on 4 vCPUs (AMD EPYC).", "PBE0-D3(BJ) relaxations and vibrations, in the DFT code, 3 runs (1 to 3 atoms): 5 to 68 s each on 4 vCPUs (AMD EPYC, Intel Xeon).", "single points in four functionals, with PBE0's charges and bond orders, in the DFT code, 3 runs (1 to 3 atoms): 7 to 46 s each on 4 vCPUs (AMD EPYC, Intel Xeon).", "PBE0 single points without and with spin–orbit coupling, in the DFT code, 3 runs (2 to 3 atoms): 3 to 8 s each on 4 vCPUs (AMD EPYC).", "CCSD(T) in a triple-zeta basis, and MP2 in a quadruple-zeta one, in the DFT code, 3 runs (1 to 3 atoms): 4 to 10 s each on 4 vCPUs (AMD EPYC).", "PBE0-D3(BJ) single points of the two unrelaxed fragments, in the DFT code (2 atoms): 6 s on 4 vCPUs (AMD EPYC)."]}